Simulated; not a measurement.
{"formula": "Ba2SrLaSe4", "space_group": "P2/m", "property": "Bader charges", "method": {"name": "r²SCAN+rVV10, with Bader's analysis of the density", "program": "our DFT code", "known_error": "In our tests on over 100 crystals, our DFT code's and VASP's mean charges of an element differed by 0.01 e in the median, and by about 0.3 e at most, in perchlorates, where our DFT code's match a calculation with all the electrons."}, "notes": ["A Bader charge is not an oxidation state: in a salt it's usually smaller, and in an alloy it also counts how the atoms share the space.", "Our own script averages the atoms' charges, and gives any maximum of the density on a bond between two like atoms of a non-metal or metalloid to those atoms.", "Electrons between the atoms, as in an electride, count as an atom's unless the density has a maximum there."], "structure": {"cell": {"a": 7.751, "b": 4.47, "c": 7.855, "beta": 109.19}, "sites": [["Ba", "1a", 0, 0, 0], ["Ba", "1e", 0.5, 0.5, 0], ["Sr", "1f", 0, 0.5, 0.5], ["La", "1g", 0.5, 0, 0.5], ["Se", "2m", 0.2488, 0, 0.7308], ["Se", "2n", 0.2607, 0.5, 0.2708]], "relaxed_in": "r²SCAN+rVV10", "starting_structure": "a calculated one from the Alexandria database"}, "values": {"mean_charges_e": {"Ba": 1.34, "Sr": 1.47, "La": 1.73, "Se": -1.47}, "mean_basin_volumes_Å3": {"Ba": 28.2, "Sr": 19.6, "La": 23.7, "Se": 39.3}}, "ground_state": {"method": "r²SCAN+rVV10", "program": "our DFT code", "energy_above_hull_meV_per_atom": 26, "magnetic_order": "none"}, "run_times": {"this_property": ["Our DFT code, r²SCAN+rVV10 single point with Bader charges (8 atoms, 336 k-points): 18 s on 16 vCPUs (AMD EPYC)."]}}